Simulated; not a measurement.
{"defect": "a dangling bond on Si, backed by two Si and one Ge (a model of the Pb1 centre)", "passivant": "Cl", "place": "1.0 Å into the Si₀.₇₅Ge₀.₂₅ from interface 1, strained Si₀.₇₅Ge₀.₂₅(001) under SiO₂", "stack": "SiO₂ on strained Si₀.₇₅Ge₀.₂₅(001)", "series": ["one dangling bond's passivants (at H109, a dangling bond on Si, backed by two Si and one Ge (a model of the Pb1 centre)) in a stack of SiO₂ on strained Si₀.₇₅Ge₀.₂₅(001), by the passivant", "Cl on the dangling bonds in a stack of SiO₂ on strained Si₀.₇₅Ge₀.₂₅(001)"], "model": "The clean cell has 208 atoms and is 10.9 × 10.9 Å in the plane. It repeats 18 Å of Si₀.₇₅Ge₀.₂₅ and 12 Å of amorphous SiO₂, with no vacuum. In the plane the Si₀.₇₅Ge₀.₂₅ has r²SCAN's lattice constant of Si (a = 5.444 Å). The alloy is ordered, but its atoms that bond to the film's anions are all Si, and so are those that bear H. Its band edges are those of a 16-atom cell of another order, which in r²SCAN lay within 0.06 eV (about 10% of the gap) of the mean of six random 64-atom ones. The film is one small, fully bonded network of about 2.2 g/cm³, which stands in for the glass. The channel's atoms with one, two and three bonds to O number 2, 5 and 2 at interface 1, and 2, 5 and 0 at interface 2. The cell has the bonds of a model of SiO₂ on Si(001). That is one of 48 networks that were annealed by switching bonds under a model of springs, with six H atoms on chosen sorts of site. The learned potential PET-MAD relaxed the lowest, and r²SCAN chose among eight for a low energy, a clean gap, a small field in the channel and a usual density. The cell was aged until 47 anneals and pushes with PET-MAD proposed nothing that r²SCAN put 0.01 eV lower. r²SCAN then relaxed its atoms and its period. A real interface has many local structures, and this is only one. The disorder of so small a cell leaves a built-in field of about 0.5 V/nm in the film, in HSE06, which shifts its levels with depth. The alloy's order has two planes of pure Si and two of half Ge in turn, which a trend with depth will follow. The three planes beside interface 2 have no Ge.", "method": "Plane-wave PAW DFT in our DFT code, with waves that fade out about a cutoff of 510 eV and end at 561, the one k-point (¼, ¼, ¼) and 0.01 eV of Gaussian smearing. The meta-GGA r²SCAN and the screened hybrid HSE06 each relaxed all the atoms, at a fixed lattice. The learned potential PET-MAD, which knows no charge, relaxed 12 starts of the bare defect and 40 with the passivant, and proposed their forms. Rough neutral single points, and then the relaxed states' orbitals, suggested which charges could be stable with the Fermi level between about -1.6 and 2.5 eV on HSE06's scale below. No charge past ±4 was tried, nor past ±2 in a cell that differs from the clean one only by an O atom or an added H. r²SCAN relaxed the likeliest forms, and any that were built by rule, with the charge +1, 0 or −1 when bare and 0 with the passivant. In each charge that the passivated one held, it also relaxed any new form among the lowest two that another learned potential found from those forms and 32 or more distortions. For the passivated defect that search had two rounds, whose starts and forms are counted together, repeats included. The second had more and other distortions, and handed up to twice as many forms to r²SCAN. HSE06 relaxed the lowest of them, and further starts. Each charge's lowest state was then solved again with a free spin and a search for lower electronic states. A charge counts only if it stays at the defect, and its periodic images are removed by this study's own solution of Komsa and Pasquarello's model for layered dielectrics. The single points are only of the charges that HSE06 holds. So small a cell can't show a shallow level. A layer's band edges are calculated apart, in the same functional on a k-mesh, and lined up by the potential at its inner atoms. They are the bulk material's, and lack a thin layer's confinement, though a monolayer's are those of the lone sheet. A crystal's have r²SCAN's shift from spin–orbit coupling, which nothing else has, and a glass's lie in the tails of its bands. No energy has vibrations or temperature.", "known_errors": "Against 10 measured activation energies of H₂'s reaction with dangling bonds and of the H's loss, with zero-point terms, HSE06 was 0.35 eV off on average (16% of their size). That missed our marks, but beat predicting no change between like cases. The others' mean misses were: HISS 0.36 eV (17%), r²SCAN 0.39 eV (18%). At the Si and Ge of a channel, its barriers counted from H₂ in the gas were on average 0.33 eV too low (21%), and its energies to free an H atom 0.48 eV too high (18%). Some of the measured barriers count from H₂ dissolved in the oxide, which could move that first error by 0.1 eV (6%) either way. Those are all in Si, SiGe, SiC or SiO₂, and no other material's, passivant's or step's energy was checked. r²SCAN's anharmonic X–H stretches were on average 2.6% from 12 measured ones, some of them on free surfaces. That failed our check, as it did no better between like cases than predicting no change. Against 10 measured levels of dangling bonds at Si and SiC under SiO₂, HSE06 was 0.58 eV off on average (28% of the gap). That failed our check, as it did no better between like cases than predicting no change. On Si its +1/0 levels were on average 0.31 eV too low (28%), and its 0/−1 levels 0.13 eV too high (12%). On SiC those of a C adatom over a second-layer C, which may not be the measured centre, were 2.01 eV too high (62%). Against 46 measured levels of main-group defects in bulk crystals, placed in the middle of such stacks' channels, HSE06 gave a value for 43, and was 0.13 eV off on average (7% of the gap). That missed our marks, but beat predicting no change between like cases. Against 24 measured levels of transition metals placed likewise, HSE06 was 0.18 eV off on average (13% of the gap). That passed our check. Against 9 measured levels in insulators, which are less surely assigned, HSE06 gave a value for 7, and was 0.54 eV off on average (8% of the insulator's calculated gap), mostly too low. That missed our marks, but beat predicting no change between like cases. Against 36 measured valence offsets at insulators, HSE06 was 0.73 eV off on average (36% of their size), mostly too low. That missed our marks, but beat predicting no change between like cases. HSE06's isotropic hyperfine couplings were a median of 22% from 9 measured ones. That missed our marks, but beat predicting no change between like cases. A 4×4 k-mesh moved r²SCAN's formation energies of seven defects by up to 0.03 eV (about 1%) in a stack on Si that is 12 Å wide, and a Si vacancy's by 0.18 eV (about 5%) in one of 11 Å. The search for forms had one round unless the method says two, and it can miss a lower one, above all in a glass. After one round, a harder search put some charge over 0.1 eV lower in r²SCAN in 18 of 70 random defects, by 0.55 eV on average (19% of those formation energies) and up to 1.3. After two, a third round did so in 8 of 50 others, by 0.47 eV on average (23% of those formation energies) and up to 1.0. A state with fewer than two unpaired electrons had our DFT code's light search for lower electronic states, and its standard one lowered none of 180 such states. In 139 defects, VASP's r²SCAN levels on the same structures differed by 0.02 eV on average (0.8% of the first layer's HSE06 gap). In 73 cases drawn at random, a wider search from another seed found a passivated form over 0.1 eV lower in r²SCAN for 21, by up to 3.44 eV (74% of its binding energy). In 69 cases, VASP's r²SCAN binding energy on the same structures differed by 0.03 eV on average (0.5%).", "notes": ["The stack was built round an H atom at this site, so a larger passivant may have less room than one that was there as the insulator grew.", "In each charge the search preferred forms in which the passivant stays as a cap on that atom. One with other bonds can be lower.", "Bare: At a level outside the gap of Si₀.₇₅Ge₀.₂₅, one of the two charges would in time give its carrier to those bands. It stays at the defect here, since this thin cell's gap is wider or its own atoms hold it.", "With the passivant: No other charge was run, as no form had an orbital at the defect that could take one in that range. This cell can't show a shallow level.", "With the passivant: In charge 0 it lies 0.0 Å into the Si₀.₇₅Ge₀.₂₅ from interface 1, strained Si₀.₇₅Ge₀.₂₅(001) under SiO₂."], "conventions": "Edges, levels and orbitals count from each functional's own valence edge of Si₀.₇₅Ge₀.₂₅, where that layer comes nearest to the bare defect. A built-in field makes that edge vary with depth, which moves any energy that changes the charge. A binding energy is what it takes to remove the passivant, and a reaction energy is negative where passivation gives energy off. An energy at an edge or at mid-gap has the Fermi level there in Si₀.₇₅Ge₀.₂₅, and each defect in its lowest held charge. Atoms keep their numbers in the clean stack, added ones follow those, and z runs across the layers. Each near atom is at its periodic image nearest the defect, so a bond may cross the cell's edge. An IAO charge is an atom's charge in our DFT code's intrinsic atomic orbitals.", "band_edges_eV": {"HSE06": {"Si₀.₇₅Ge₀.₂₅": {"valence": 0.0, "conduction": 0.91}, "amorphous SiO₂": {"valence": -3.74, "conduction": 3.73}}, "HISS": {"Si₀.₇₅Ge₀.₂₅": {"valence": 0.0, "conduction": 1.17}, "amorphous SiO₂": {"valence": -4.27, "conduction": 4.28}}, "TASK": {"Si₀.₇₅Ge₀.₂₅": {"valence": 0.0, "conduction": 0.84}, "amorphous SiO₂": {"valence": -3.57, "conduction": 4.93}}, "r²SCAN": {"Si₀.₇₅Ge₀.₂₅": {"valence": 0.0, "conduction": 0.57}, "amorphous SiO₂": {"valence": -3.14, "conduction": 3.22}}, "G₀W₀ from HSE06, in the bulk crystal, on HSE06's scale, with no like correction to the defect's levels": {"known_error": "G₀W₀'s edges aren't shown to be better than the hybrids'. It has no vertex terms or vibrations, its gap of Si is 1.41 eV, or 26% over the 1.12 measured at room temperature, and a start from r²SCAN made seven crystals' gaps 6 to 15% narrower.", "Si₀.₇₅Ge₀.₂₅": {"valence": -0.55, "conduction": 0.63}}}, "binding_energy_eV": {"against a free Cl atom": {"with both in charge 0": {"HSE06": 3.05, "HISS": 3.09, "r²SCAN": 3.2}, "at the valence edge": {"HSE06": 3.05, "HISS": 3.09, "r²SCAN": 3.2}, "at mid-gap": {"HSE06": 3.05, "HISS": 3.09, "r²SCAN": 3.2}, "at the conduction edge": {"HSE06": 2.92, "HISS": 3.03, "r²SCAN": 3.19}}}, "reaction_energy_at_mid-gap_eV": {"exchanging atoms with Cl₂ molecules": {"HSE06": -1.75, "HISS": -1.89, "r²SCAN": -1.9}, "from HCl, giving off 1/2 H₂": {"HSE06": -0.77, "HISS": -0.87, "r²SCAN": -0.94}}, "effect on the gap of Si₀.₇₅Ge₀.₂₅": {"bare, it has a deep level in the gap; with the passivant, it is neutral across the gap": ["HSE06", "HISS", "r²SCAN"]}, "lowest_held_charges_as_the_Fermi_level_rises_through_that_gap": {"bare": {"HSE06": ["0", "−1"], "HISS": ["0", "−1"], "TASK": ["0", "−1"], "r²SCAN": ["0", "−1"]}, "passivated": {"HSE06": ["0"], "HISS": ["0"], "r²SCAN": ["0"]}}, "charge_transition_levels_eV": {"bare": {"+1/0": {"HSE06": -0.12, "HISS": -0.05, "TASK": -0.42, "r²SCAN": -0.34}, "0/−1": {"HSE06": 0.79, "HISS": 1.11, "TASK": 0.63, "r²SCAN": 0.56}}, "passivated": "No deep level was found."}, "agreement_of_the_functionals": {"spread_of_the_binding_energy_at_mid-gap": "0.15 eV, or 5% of HSE06's binding energy", "all_give_the_reaction_with_the_elements_one_sign": true, "all_give_one_effect_on_the_gap": true}, "bare_at_mid-gap_in_HSE06": [{"charge": "0", "net_spin_moment_mu_B": 1, "atoms": [{"atom": "Si102", "bonds_angstrom": {"Si94": 2.317, "Si97": 2.336, "Ge91": 2.355}, "bond_angles_degrees": [108.2, 108.4, 113.1], "iao_charge": -0.09, "iao_charge_in_the_clean_stack": 0.02}], "largest_move_of_a_host_atom_angstrom": {"within 5 Å": 0.11, "beyond": 0.06}, "hirshfeld_spins": {"Si102": 0.57}, "hyperfine_couplings_MHz": [{"atom": "Si102", "isotope": "Si-29", "isotropic": -332.4, "principal_values": [-475.3, -261.7, -260.3]}, {"atom": "Si81", "isotope": "Si-29", "isotropic": -33.1, "principal_values": [-42.6, -29.4, -27.5]}, {"atom": "Si86", "isotope": "Si-29", "isotropic": -21.9, "principal_values": [-31.5, -17.6, -16.7]}, {"atom": "Si97", "isotope": "Si-29", "isotropic": -15.6, "principal_values": [-22.4, -13.3, -11.1]}], "localised_orbitals": [{"eV": -0.49, "spin": "up", "filling": 1.0, "share_on_the_near_atoms": 0.43, "largest_shares": {"Si102": 0.21, "Ge91": 0.04, "Si81": 0.04, "Si94": 0.03}}, {"eV": 1.13, "spin": "down", "filling": 0.0, "share_on_the_near_atoms": 0.51, "largest_shares": {"Si102": 0.27}}], "included_correction_for_periodic_images_eV": 0.0}], "passivated_in_HSE06": [{"charge": "0", "net_spin_moment_mu_B": 0, "atoms": [{"atom": "Cl209", "bonds_angstrom": {"Si102": 2.079}, "iao_charge": -0.24}, {"atom": "Si102", "bonds_angstrom": {"Cl209": 2.079, "Si97": 2.339, "Si94": 2.345, "Ge91": 2.376}, "bond_angles_degrees": [86.5, 109.0, 109.9, 112.9, 113.3, 123.6], "iao_charge": 0.23, "iao_charge_in_the_clean_stack": 0.02}], "new_bonds_angstrom": {"Si102–Cl209": 2.08}, "largest_move_of_a_host_atom_angstrom": {"within 5 Å": 0.24, "beyond": 0.15}, "included_correction_for_periodic_images_eV": 0.0, "near_atoms_angstrom": {"Si102": [0.03, -0.19, -1.02], "Cl209": [-0.03, 0.19, 1.02], "Si97": [1.64, -1.81, -0.54], "Ge91": [0.93, 1.69, -2.17], "O197": [1.2, -2.55, 0.84], "Si94": [-1.79, -1.02, -2.24], "O152": [-2.75, 0.88, 1.09], "O191": [-0.69, 2.91, 1.15], "O108": [3.1, -1.13, -0.57], "Si125": [-2.22, 2.4, 1.39], "Si138": [0.86, -2.53, 2.41], "O177": [1.49, -1.22, 3.07], "O173": [-0.74, -2.6, 2.75], "O107": [1.9, -2.96, -1.64], "Si101": [-2.88, -2.52, -0.82], "O190": [1.78, 3.52, 0.43], "Si81": [2.29, 0.35, -3.58], "Si86": [-0.53, -2.37, -3.69], "O166": [2.35, 1.2, 3.75]}}], "run_times": ["r²SCAN relaxation in our DFT code, 10 runs (207 to 208 atoms): 37 to 158 s each on 16 vCPUs (AMD EPYC).", "search of the defect's forms with the learned potential PET-MAD, 3 runs (207 to 208 atoms): 168 to 229 s each on 16 vCPUs (AMD EPYC, Intel Xeon).", "r²SCAN single point with a search for lower states in our DFT code, 4 runs (207 to 208 atoms): 97 to 159 s each on 16 vCPUs (AMD EPYC).", "r²SCAN rough single points on the proposed forms in our DFT code, 4 runs (207 to 208 atoms): 13 to 68 s each on 16 vCPUs (AMD EPYC, AMD EPYC 9755, Intel Xeon).", "HSE06 relaxation in our DFT code, 4 runs (207 to 208 atoms): 185 to 458 s each on 16 vCPUs (AMD EPYC).", "HSE06 single point with a search for lower states in our DFT code, 2 runs (208 atoms): 30 to 34 s each on one H100.", "HSE06 single point with a search for lower states in our DFT code, 3 runs (207 atoms): 29 to 36 s each on one H200.", "HISS single point with a search for lower states in our DFT code, 4 runs (207 to 208 atoms): 46 to 76 s each on one H200.", "TASK single point with a search for lower states in our DFT code, 4 runs (207 to 208 atoms): 89 to 155 s each on 16 vCPUs (AMD EPYC).", "r²SCAN relaxation in our DFT code, 2 runs (208 atoms): 12 to 13 s each on one H100.", "relaxations with a learned potential, and not DFT, 2 runs (208 atoms): 3 to 9 s each on one shared H100.", "r²SCAN single point with a search for lower states in our DFT code (208 atoms): 13 s on one H100.", "HSE06 relaxation in our DFT code (208 atoms): 15 s on one H100.", "HISS single point with a search for lower states in our DFT code (208 atoms): 45 s on one H100."]}